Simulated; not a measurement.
{"formula": "NdCu2Si2", "space_group": "I4/mmm", "property": "orbital make-up of the electronic states", "method": {"name": "r²SCAN, with Löwdin's projections of the states", "program": "our DFT code", "known_error": "In our tests on 61 crystals, our DFT code and VASP agreed within 0.05 eV on a centre and 1 point on a share nine times in ten, but another choice of orbitals often changes a share by 10 to 60% of itself, and typically moves a centre by 0.1 eV, or by 0.3 for an early metal's d and 0.7 for a metal's p."}, "notes": ["Our DFT code projects the states on free atoms' orbitals, made orthogonal by Löwdin's method, and our own script averages over energy, so counts and shares are approximate.", "A shell's centre is the mean energy of the middle 80% of its filled states, over all its element's atoms, and its marks are the means around their 10% and 90% points. Its count includes its share of the bonds, so a formally empty shell has one too.", "Energies are from the Fermi level, and states are counted down to −12 eV, or −17 for Nd 5d and Si 3p. A shell may have gaps between its marks, so its centre is a mean and needn't be a level. Weight in a distant band can pull a mark far out, and the centre too.", "Densities of states are of both spins, and are converged to about 5%, except beside narrow peaks and in dips. Those at the Fermi level are averaged over about 0.1 eV, so beside a steep edge they take in its tail.", "The rest of the states lies in shells that aren't named, such as most elements' outer s, or in no orbital, as between the atoms. Most metals' empty p shells aren't projected on, so their neighbours' counts and shares take in part of that weight.", "The d shell of Nd is wide enough to take in part of the neighbours' states, so its weight in the filled states and at the Fermi level can be too high.", "The remaining notes are on the crystal's structure and ground state.", "Nd is calculated as trivalent, with its 4f electrons held in the core, so their moment and levels are left out. Its PAW file is pslibrary's, regenerated with an added f projector that was set by agreement with VASP."], "structure": {"cell": {"a": 4.067, "c": 9.898}, "sites": [["Nd", "2a", 0, 0, 0], ["Cu", "4d", 0, 0.5, 0.25], ["Si", "4e", 0, 0, 0.3783]], "relaxed_in": "r²SCAN", "starting_structure": "a calculated one from the Materials Project"}, "values": {"filled_shells": {"Nd 5d": {"electrons_per_atom": 2.5, "centre_eV": -2.83, "lower_mark_eV": -8.0, "upper_mark_eV": -0.5}, "Cu 3d": {"electrons_per_atom": 9.7, "centre_eV": -3.73, "lower_mark_eV": -4.7, "upper_mark_eV": -2.5}, "Si 3p": {"electrons_per_atom": 3.2, "centre_eV": -3.41, "lower_mark_eV": -6.5, "upper_mark_eV": -1.0}}, "states_at_the_fermi_level_per_eV_per_atom": 0.24, "mean_states_per_eV_per_atom_in_ranges_from_the_fermi_level": {"−1.5 to 0 eV": 0.4, "−0.3 to 0 eV": 0.27, "0 to 0.3 eV": 0.22, "0 to 1.5 eV": 0.22}, "shares_at_the_fermi_level_percent": {"Si 3p": 40, "Nd 5d": 33, "Cu 3d": 14, "the rest": 13}, "states_at_the_fermi_level_per_eV_per_atom_of_its_element": {"Nd 5d": 0.39, "Cu 3d": 0.086, "Si 3p": 0.24}}, "ground_state": {"method": "r²SCAN", "program": "our DFT code", "energy_above_hull_meV_per_atom": 0, "magnetic_order_without_4f_moments": "none"}, "notes_on_the_results": {"notes": ["Within 1.5 eV of the Fermi level the density of states, per eV and atom and averaged over about 0.1 eV, is highest (0.78) at −1.45 eV. It stays above half of that from −2.63 to −0.98 eV. Within 1.5 eV of the Fermi level it is lowest (0.14) at +0.50 eV."]}, "run_times": {"this_property": ["Our DFT code, r²SCAN single point with density of states (5 atoms, 10×10×10 k-mesh, 18×18×18 k-mesh for the density of states): 32 s on 4 vCPUs (AMD EPYC)."]}}